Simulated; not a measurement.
{"what": "The least recoil energy that knocks Cl off a surface, as in sputtering and in the ion step of plasma atomic layer etching", "surface": "Ge(111), with one Cl on each top Ge atom", "kick": "It's given to the Cl atom, along the outward normal.", "series": "Other records change the material, its ending, the modifier, its coverage, the kicked atoms or the angle.", "method": "Born–Oppenheimer molecular dynamics in plane-wave PAW DFT, with r²SCAN in VASP, a cutoff of 400 eV and no dipole correction. It has a shifted 2×2 mesh, Gaussian smearing of 0.08 eV, whose free energy it follows, and the PAW files Cl, Ge and H.", "search": "The kicked atoms are given one common velocity, and the rest start still, at 0 K. Velocity Verlet moves them on VASP's forces, with no thermostat and a time step that keeps each move under about 0.1 Å. As bonds stretch, the electrons are solved again from spin-polarised starts, and a lower state is taken. A trial near the threshold then goes back to about where that state became the lower. The energy that it still gains is added to the outward motion of the kicked atoms and their ligands. A trial ends once the leading atom has turned back, or has come clear, with whatever it carries, by 2.5 Å more than the covalent radii's sum and at least 4 Å, or by 0.8 Å less once it's over the whole slab and pulled by under 0.2 eV/Å. One that does neither in 1.6 ps or 700 steps, or that nears the slab's next image, counts as not leaving. One that is clear counts as leaving if it has energy to spare. That is its kinetic energy along the normal, less the binding that remains and the numerical drift of the total energy, of which a hot molecule, or one with atoms that weren't kicked, is charged only its rise's share. The binding comes from the slab and the fragment calculated apart, each neutral and as it stands. Kicks are tried until one that takes it off and one that doesn't lie within 6%. That assumes that a stronger kick never does less, which can fail where the atom runs into others or can take them with it. Where that seemed likely, a weaker kick was tried too.", "limits": "This is one site and one direction, and counts only the first flight. What leaves is taken to be neutral, and the electrons stay in their lowest state that was found. Their total spin is free to change, which a real flight may be too quick for, and would then cost more. There are no vibrations, which would spread the threshold, and no spin–orbit coupling, which would lower it for a heavy open-shell atom. It isn't the ion energy at which sputtering begins, since an ion passes on only part of its energy, and that has to be turned outwards.", "check_against_measurements": "Three thresholds in r²SCAN were checked against electron-beam damage. A threshold's largest part is the energy to free an atom, which was checked by 24 elements' cohesive energies, without zero-point or spin–orbit terms. In r²SCAN those are a mean of 0.36 eV (6%) off, and the differences between elements 0.51 eV (25%), of which 94% have the right sign. The three thresholds meet the marks that were set beforehand, but those differences miss theirs, of 20%, so a comparison between elemental solids is rough. Its bonds to other elements weren't checked.", "slab": "Cl₉Ge₅₄H₉, over 125 Å². The slab was cut from the bulk crystal, with 3 bilayers and an H-capped back. The lowest bilayer and its H are held. Its lattice is r²SCAN+rVV10's, from our DFT code. Its free atoms were relaxed in r²SCAN in VASP, to a largest force of 0.04 eV/Å.", "threshold_in_r²SCAN": {"eV": 3.89, "between_eV": [3.737, 3.943], "found": "where the spare energy vanishes, by interpolation", "the_Cl_leaves_just_above_it_as": "Cl", "ratio_to_the_frozen_removal_energy": 1.11}, "the_kicked_atoms": {"about": "In r²SCAN, before the kick. Bonds are judged by distance, up to 1.25 times the covalent radii's sum, but none is counted between a compound's cations, and only one for an H on a non-metal. Bader's charges scatter by about 0.1 e between like atoms, and divide a bond between the host's own atoms unreliably.", "kicked_mass_Da": 35.5, "depth_of_the_Cl_under_the_highest_atom_Å": 0.0, "bonds_to_the_rest_Å": {"Cl–Ge": [2.16]}, "Bader_charges_e": {"the_kicked_Cl": -0.49, "mean_of_the_atoms_that_hold_it": {"Ge": 0.49}}, "the_slab's_gap_on_these_k_points_eV": 1.4}, "frozen_removal_energy": {"about": "The energy to take the kicked atoms far away with every atom frozen, theirs and the slab's, as single points on the r²SCAN structure. The slab and the free atoms are each neutral, and each the lowest that a few starting spins led to. The other methods start from r²SCAN's electronic states, and only rVV10 has long-range dispersion. Nothing relaxes, so it's more than a desorption energy.", "eV": {"r²SCAN": 3.5, "r²SCAN+rVV10": 3.63, "PBEsol": 3.75, "RPBE": 3.17, "HSE06": 3.46}, "the_methods": "agree that it costs energy", "spread_eV": 0.58, "spread_%_of_r²SCAN's": 16.5, "moments_in_r²SCAN_μB": {"free Cl": 1, "the slab that is left": 1.0}}, "trials_in_r²SCAN": [{"kick_eV": 3.737, "outcome": "Cl comes clear, but would fall back", "after_fs": 160, "steps_calculated": 45, "highest_rise_Å": 2.71, "kinetic_energy_along_the_normal_eV": 0.05, "binding_that_remains_eV": 0.18, "spare_eV": -0.17, "gained_by_changes_of_spin_state_eV": 0.02, "drift_of_the_total_energy_%_of_the_kick": 1.1}, {"kick_eV": 3.943, "outcome": "Cl leaves", "after_fs": 130, "steps_calculated": 39, "highest_rise_Å": 2.89, "kinetic_energy_along_the_normal_eV": 0.28, "binding_that_remains_eV": 0.2, "spare_eV": 0.06, "gained_by_changes_of_spin_state_eV": 0.03, "drift_of_the_total_energy_%_of_the_kick": 0.7}, {"kick_eV": 5.2, "outcome": "Cl leaves", "after_fs": 64, "steps_calculated": 30, "highest_rise_Å": 2.47, "kinetic_energy_along_the_normal_eV": 1.79, "binding_that_remains_eV": 0.26, "spare_eV": 1.5, "gained_by_changes_of_spin_state_eV": 0.01, "drift_of_the_total_energy_%_of_the_kick": 0.5}], "the_slowest_flight_that_left": {"about": "In r²SCAN, after the kick of 3.943 eV. The rise, the kinetic energy and the pull are along the normal, for the centre of mass of the kicked atoms with any ligands that hung on them, less any that have broken away. Their moment is that within the PAW spheres, which hold only part of it.", "columns": ["fs", "rise_Å", "kinetic_energy_eV", "the_cell's_potential_energy_eV", "pull_back_eV_per_Å", "moment_μB"], "rows": [[13.38, 0.58, 2.83, 1.1, 2.51, 0.0], [25.88, 1.02, 1.82, 2.02, 2.04, 0.0], [45.57, 1.55, 0.92, 2.81, 1.39, 0.0], [71.47, 2.05, 0.54, 3.2, 0.5, 0.46], [102.73, 2.54, 0.36, 3.33, 0.25, 0.51]], "hardest_pull_eV_per_Å": 2.52, "at_a_rise_of_Å": 0.49, "as_Cl_comes_clear": {"angle_from_the_normal_deg": 1, "kinetic_energy_of_its_sideways_motion_eV": 0.0, "kinetic_energy_of_the_slab_eV": 0.37, "largest_move_of_an_atom_of_the_slab_Å": 0.66}}, "least_energy_of_a_particle_that_could_give_the_kick": {"about": "By the kinematics of one elastic head-on collision, from the r²SCAN threshold. They hold only for one direct hit from behind the atom, as by an electron that has crossed a thin foil, and aren't thresholds for a plasma's ions.", "an_ion_eV": {"He": 10.7, "Ne": 4.21, "Ar": 3.91, "Kr": 4.66, "Xe": 5.81}, "an_electron_keV": 59.4}, "tests_of_the_method": {"The frozen removal energy in r²SCAN on a Γ-centred 3×3 mesh": {"eV": 3.5, "difference_eV": 0.0, "difference_%": -0.1}, "The whole search in r²SCAN in a cell of twice the area, which may have fewer k-points": {"eV": 3.91, "difference_eV": 0.01, "difference_%": 0.3, "between_eV": [3.782, 3.99]}}, "structure": {"about": "In Å, with atoms counted from 0.", "cell": [[12.0, 0.0, 0.0], [-6.0, 10.392, 0.0], [0.0, 0.0, 25.0]], "symbols": ["Ge", "Ge", "Ge", "Ge", "Ge", "Ge", "Ge", "Ge", "Ge", "Ge", "Ge", "Ge", "Ge", "Ge", "Ge", "Ge", "Ge", "Ge", "Ge", "Ge", "Ge", "Ge", "Ge", "Ge", "Ge", "Ge", "Ge", "Ge", "Ge", "Ge", "Ge", "Ge", "Ge", "Ge", "Ge", "Ge", "Ge", "Ge", "Ge", "Ge", "Ge", "Ge", "Ge", "Ge", "Ge", "Ge", "Ge", "Ge", "Ge", "Ge", "Ge", "Ge", "Ge", "Ge", "H", "H", "H", "H", "H", "H", "H", "H", "H", "Cl", "Cl", "Cl", "Cl", "Cl", "Cl", "Cl", "Cl", "Cl"], "positions": [[4.0, 0.0, 3.541], [2.0, 3.464, 3.541], [0.0, 6.928, 3.541], [8.0, 0.0, 3.541], [6.0, 3.464, 3.541], [4.0, 6.928, 3.541], [0.0, 0.0, 3.541], [-2.0, 3.464, 3.541], [-4.0, 6.928, 3.541], [0.0, 9.237, 4.358], [4.0, 2.309, 4.358], [2.0, 5.773, 4.358], [4.0, 9.237, 4.358], [8.0, 2.309, 4.358], [6.0, 5.773, 4.358], [-4.0, 9.237, 4.358], [0.0, 2.309, 4.358], [-2.0, 5.773, 4.358], [0.003, 9.236, 6.793], [4.003, 2.308, 6.793], [2.003, 5.772, 6.794], [4.002, 9.236, 6.794], [8.003, 2.308, 6.793], [6.003, 5.772, 6.794], [-3.997, 9.236, 6.794], [0.003, 2.308, 6.793], [-1.997, 5.772, 6.794], [2.004, 8.08, 7.614], [6.004, 1.152, 7.613], [4.004, 4.616, 7.613], [6.004, 8.081, 7.613], [10.004, 1.152, 7.613], [8.004, 4.616, 7.613], [-1.996, 8.08, 7.613], [2.005, 1.152, 7.614], [0.004, 4.616, 7.613], [2.005, 8.08, 10.063], [6.005, 1.152, 10.063], [4.005, 4.616, 10.063], [6.005, 8.079, 10.063], [10.005, 1.151, 10.063], [8.006, 4.616, 10.063], [-1.994, 8.08, 10.063], [2.005, 1.152, 10.063], [0.005, 4.616, 10.063], [4.006, 6.924, 10.838], [2.006, 10.388, 10.838], [6.007, 3.461, 10.838], [-3.993, 6.925, 10.838], [-5.993, 10.388, 10.838], [-1.993, 3.46, 10.838], [0.006, 6.924, 10.838], [-1.993, 10.389, 10.838], [2.006, 3.46, 10.838], [4.0, 0.0, 2.0], [2.0, 3.464, 2.0], [0.0, 6.928, 2.0], [8.0, 0.0, 2.0], [6.0, 3.464, 2.0], [4.0, 6.928, 2.0], [0.0, 0.0, 2.0], [-2.0, 3.464, 2.0], [-4.0, 6.928, 2.0], [4.012, 6.922, 13.0], [2.011, 10.387, 13.0], [6.011, 3.457, 13.0], [-3.989, 6.922, 13.0], [-5.989, 10.386, 13.0], [-1.989, 3.458, 13.0], [0.011, 6.922, 13.0], [-1.988, 10.386, 13.0], [2.011, 3.457, 13.0]], "held_atoms": [0, 1, 2, 3, 4, 5, 6, 7, 8, 9, 10, 11, 12, 13, 14, 15, 16, 17, 54, 55, 56, 57, 58, 59, 60, 61, 62], "kicked_atoms": [63], "direction_of_the_kick": [0, 0, 1], "moves_of_over_0.2_Å_by_the_end_of_the_trial_at_3.943_eV": {"Ge 36": [0.15, -0.09, 0.13], "Ge 38": [0.01, 0.16, 0.13], "Ge 39": [-0.14, -0.09, 0.13], "Ge 45": [-0.01, 0.01, 0.66], "Cl 63": [-0.01, 0.0, 2.89]}}, "run_times": ["r²SCAN relaxation in VASP, 2 runs (72 to 144 atoms): 309 to 1,315 s each on 32 vCPUs (Intel Xeon).", "single point in VASP (r²SCAN), 9 runs (71 to 143 atoms): 68 to 1,540 s each on 32 vCPUs (AMD EPYC, Intel Xeon).", "single points of a free atom or molecule in VASP, in several spin states (r²SCAN) (1 atoms): 31 s on 16 vCPUs (AMD EPYC).", "a leg of a r²SCAN trajectory in VASP, 15 runs (72 to 144 atoms): 1,785 to 11,376 s each on 32 vCPUs (AMD EPYC, Intel Xeon).", "single points in VASP (r²SCAN, r²SCAN+rVV10, PBEsol, RPBE), 2 runs (71 to 72 atoms): 256 to 285 s each on 32 vCPUs (AMD EPYC, Intel Xeon).", "single points of a free atom or molecule in VASP, in several spin states (r²SCAN, r²SCAN+rVV10, PBEsol, RPBE) (1 atoms): 41 s on 16 vCPUs (AMD EPYC).", "r²SCAN single point in VASP, with Bader's charges by critic2 (72 atoms): 153 s on 32 vCPUs (AMD EPYC).", "single points in VASP (r²SCAN, HSE06), 2 runs (71 to 72 atoms): 1,117 to 1,891 s each on 32 vCPUs (AMD EPYC).", "single points of a free atom or molecule in VASP, in several spin states (r²SCAN, HSE06) (1 atoms): 42 s on 16 vCPUs (Intel Xeon)."]}